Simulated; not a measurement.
{"formula": "BaSrSiO4", "space_group": "P2_1/m", "property": "effective masses", "method": {"name": "r²SCAN without spin–orbit coupling or phonons, as the bare bands' conductivity masses, averaged over each edge's carriers at 300 K", "program": "The DFT code and BoltzTraP2 26.3.1", "known_error": "We have no test on bands as narrow as its holes', whose masses depend strongly on the functional, and whose real carriers often hop as small polarons, while in our tests the electrons' masses of 12 semiconductors were 8% off HSE06's."}, "notes": ["A carrier's mass is the harmonic mean over directions.", "The distance to the next band is the least at one k-point, among the states within 0.1 eV of the edge.", "Values are capped at 50 mₑ. A heavier mass is only rough, and the interpolation's noise can make it far too light.", "Coordinates of k are in the reciprocal axes of the conventional cell.", "The remaining notes are on the crystal's structure and ground state.", "The gap in r²SCAN is typically 20 to 30% too narrow, by our tests."], "caution": "The crystal's structure or ground state is in some doubt; see the notes after the results.", "structure": {"cell": {"a": 5.589, "b": 5.797, "c": 7.3, "beta": 109.53}, "sites": [["Ba", "2e", 0.1864, 0.25, 0.4212], ["Sr", "2e", 0.3058, 0.25, 0.974], ["Si", "2e", 0.7273, 0.25, 0.8012], ["O", "2e", 0.8802, 0.25, 0.0357], ["O", "2e", 0.9228, 0.25, 0.6768], ["O", "4f", 0.4606, 0.5249, 0.2514]], "relaxed_in": "r²SCAN", "starting_structure": "a calculated one, made by putting other elements into a structure from the Materials Project or the Crystallography Open Database and relaxing it with the learned potential PET-OMat"}, "values": {"electron_mass_mₑ": 0.51, "electron_masses_by_direction_mₑ": {"along b": 0.42, "at 8° from the normal to the bc plane": 0.52, "at 8° from c": 0.63}, "electron_density_of_states_mass_mₑ": 0.51, "effective_density_of_conduction_states_at_300_K_per_cm3": 9e+18, "conduction_bottom_at": "Γ", "distance_to_the_next_conduction_band_eV": 0.7, "hole_mass_mₑ": 6.8, "hole_masses_by_direction_mₑ": {"along [101]": 3.1, "along b": 8.6, "at 16° from [10−1]": "over 50"}, "hole_density_of_states_mass_mₑ": 11, "effective_density_of_valence_states_at_300_K_per_cm3": 9e+20, "valence_top_at": "near k = (0.27, 0, −0.3)", "distance_to_the_next_valence_band_eV": 0.04}, "ground_state": {"method": "r²SCAN", "program": "dft", "energy_above_hull_meV_per_atom": 67, "magnetic_order": "none"}, "notes_on_the_results": {"notes": ["The valence band comes within 0.02 eV of its top at Γ too.", "Holes, whose edge lies at a point near k = (0.27, 0, −0.3): 3.13 mₑ along [101], 8.64 along b and 120 at 16° from [10−1], with a harmonic mean of 6.76. Their band comes within 0.02 eV of that edge at Γ, where the gap counts as direct. Their density-of-states mass, with all bands and valleys, is 10.9 mₑ. At the edge's own wavevector, the next band lies 0.32 eV lower. Among the states within 0.1 eV of the edge, that vertical distance falls to about 0.04 eV.", "The remaining notes are on the crystal's structure and ground state.", "The crystal lies 67 meV per atom above another structure of this formula, one built by analogy with a form of SrPbSiO₄, in space group P2_12_12_1."]}, "run_times": {"this_property": ["r²SCAN single point with band energies, 5 runs (14 atoms, 48 k-points): from 5 s (bands at 78 k-points) to 18 s (bands at 320 k-points) on 16 vCPUs (AMD EPYC), summing to 53 s.", "r²SCAN single point with band energies (14 atoms, 48 k-points, bands at 1 k-point): 11 s on 4 vCPUs (AMD EPYC).", "BoltzTraP2, band interpolation and Boltzmann transport (14 atoms, 7 bands, 593 irreducible k-points): 7 s on 4 vCPUs (AMD EPYC).", "Together these used 15 vCPU-minutes."]}}